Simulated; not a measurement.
{"what": "Decomposition of Ru(C6H6)(tmm) in the gas", "formula": "RuC10H12", "abbreviations": {"tmm": "trimethylenemethane, C4H6", "C6H6": "benzene, C6H6"}, "about": "The first step by which one uncharged molecule falls into two, in the gas, which competes with atomic layer deposition. Routes of several steps, chains of radicals, reactions between molecules and those on surfaces weren't searched, and any of them can be far faster. The molecule is a precursor, a co-reactant or a possible by-product of a cycle that deposits a conductor, and may never have been made. Formulas show which atoms are joined, and no multiple bonds.", "method": {"program": "The DFT code, in Gaussian basis sets, with all electrons and scalar relativity (X2C), but for the values that are marked as in plane waves.", "search": "The learned potential OrbMol-v2 searched each species' shapes, conformers and spins. It also ranked the breaking of every bond outside a ring, and the usual eliminations, in which an atom or group moves through a ring of up to six to another that then leaves. It sought the saddles of up to six with low products. DFT followed the loss of each ligand from a metal, and what the potential found likeliest of the rest. Retro-ene steps, those that break two bonds of a ring, and most within one alkyl group weren't searched.", "structures": "The lowest few forms of each low spin, and the saddles, were relaxed in PBE0-D3(BJ), which also gave the harmonic vibrations. That used x2c-TZVPPall on C and H, and the energies' basis on other atoms.", "energies": "Single points on those structures, each with a search for lower electronic states, in x2c-TZVPPall (quadruple zeta from K on) with added diffuse functions, and with no counterpoise correction. Open shells are unrestricted, and so is a singlet where that lowers it. Each species has the spin that is lowest in ωB97M-V, which is the main method, and a saddle has the molecule's. ωB97M(2) is a double hybrid, which can fail badly for a partly filled d shell.", "CCSD(T)": "On restricted Hartree–Fock orbitals, in x2c-TZVPPall, plus MP2's change on going to x2c-QZVPPall with added diffuse functions. Hf to Hg instead have cc-pwCVTZ-PP and cc-pwCVQZ-PP, with core potentials. The valence is correlated, with any shells just under it. It isn't extrapolated to a complete basis.", "plane_waves": "Four functionals that are used on metals' surfaces are shown for comparison, and enter no rate. They are PAW single points on the same structures and spins, with 10 Å or more between periodic images, and cutoffs centred on 510 or 570 eV. RPBE has no dispersion, and optB88-vdW is close kin to rev-vdW-DF2, so their agreement shows little.", "thermal_terms": "An ideal gas of rigid rotors with unscaled harmonic vibrations, in one conformer. The entropy of modes under about 100 cm⁻¹ is damped by Grimme's formula. All the methods share these terms, and the spin–orbit shift.", "charges_and_bond_orders": "Intrinsic charges come from the DFT code's own form of intrinsic atomic orbitals, and bond orders are Wiberg–Mayer indices in similar orbitals.", "rates": "A channel with a saddle has transition-state theory's rate, with no tunnelling. One without is a rough ceiling, as no path was calculated: the equilibrium constant, times the rate at which its products would rejoin at every collision of hard spheres 5 Å across. That ceiling and kT/h cap every channel. A barrier to rejoining, a change of spin or the need to line up can make the real rate lower by powers of ten. Each is then slowed to 100 Pa of N2 by Lindemann and Hinshelwood's formula, with strong collisions and harmonic states. They're forward rates alone, and an error of 10 kJ/mol changes one 8-fold at 300 °C. The shared entropies' error can be tenfold too, and isn't in the spread."}, "check_against_measurements": "On 25 measured binding enthalpies of neutral ligands (mostly CO on transition metals, and amines and ethers on group 13), ωB97M-V is off by a mean of 13 kJ/mol (12%), and misses the marks that were set beforehand. On 30 measured transition metals' bond enthalpies (nearly all to F, Cl or methyl, and none of them to Zr or Hf), ωB97M-V is off by a mean of 18 kJ/mol (4.8%), and passes the marks that were set beforehand. Those had too few cases like this molecule's fastest channel to check it. Against 5 measured rates of silanes' and aluminium alkyls' eliminations at high pressure, the rates were off by a mean factor of 18.1 in ωB97M-V, 19.8 in PBE0-D3(BJ) and 86.0 in r²SCAN-D4. As free-energy barriers, in ωB97M-V, 8 differences between them of over 0.2 eV (0.68 on average) were 29% off, and 100% had the right sign. So ωB97M-V missed our pass mark (tenfold, with differences under 50% off and 85% right in sign). No transition metal's rate was checked, nor the slowing at low pressure.", "searched": {"starts_of_the_molecule": 42, "channels_ranked_by_the_learned_potential": 4, "saddles_sought": 0, "saddles_that_it_found": 0}, "doubts": ["Some of these results are doubtful; see the notes after them."], "channels": [{"reaction": "Ru(C6H6)(tmm) → Ru(tmm) + C6H6", "how": "a ligand leaves the metal", "products_less_the_molecule": {"enthalpy_at_298_K_kJ_per_mol": {"ωB97M-V": 278.6, "PBE0-D3(BJ)": 283.6, "r²SCAN-D4": 297.1, "ωB97M(2)": 340.8, "CCSD(T)": 317.1}, "agreement": "They agree on its sign, and span 62 kJ/mol, or 22% of ωB97M-V's.", "the_same_in_plane_waves": {"rev-vdW-DF2": 297.5, "r²SCAN+rVV10": 307.9, "optB88-vdW": 283.4, "RPBE": 223.7}, "spin–orbit_shift_within_those_kJ_per_mol (self-consistent two-component PBE0's)": -0.6, "PBE0-D3(BJ)_entropy_at_298_K_and_1_bar_J_per_mol_K": 175}, "ceiling_on_the_forward_rate_at_300_°C": {"log10_per_s_in_100_Pa_of_N2": {"ωB97M-V": -6.5, "PBE0-D3(BJ)": -7.0, "r²SCAN-D4": -8.2, "ωB97M(2)": -12.2, "CCSD(T)": -10.0}, "in_ωB97M-V": {"at_high_pressure": {"log10_per_s": -6.5, "Arrhenius_energy_kJ_per_mol": 275, "log10_of_the_prefactor_per_s": 18.6}, "log10_of_the_share_of_10_Pa_of_this_reactant_that_this_step_alone_would_split_at_equilibrium": -6.1}}}, {"reaction": "Ru(C6H6)(tmm) → Ru(C6H6) + tmm", "how": "a ligand leaves the metal", "products_less_the_molecule": {"enthalpy_at_298_K_kJ_per_mol": {"ωB97M-V": 472.1, "PBE0-D3(BJ)": 461.6, "r²SCAN-D4": 465.7, "ωB97M(2)": 547.7, "CCSD(T)": 524.4}, "agreement": "They agree on its sign, and span 86 kJ/mol, or 18% of ωB97M-V's.", "the_same_in_plane_waves": {"rev-vdW-DF2": 518.0, "r²SCAN+rVV10": 474.1, "optB88-vdW": 498.8, "RPBE": 433.0}, "spin–orbit_shift_within_those_kJ_per_mol (self-consistent two-component PBE0's)": -0.5, "PBE0-D3(BJ)_entropy_at_298_K_and_1_bar_J_per_mol_K": 209}, "ceiling_on_the_forward_rate_at_300_°C": {"log10_per_s_in_100_Pa_of_N2": {"ωB97M-V": -22.2, "PBE0-D3(BJ)": -21.2, "r²SCAN-D4": -21.6, "ωB97M(2)": -29.1, "CCSD(T)": -26.9}, "in_ωB97M-V": {"at_high_pressure": {"log10_per_s": -22.2, "Arrhenius_energy_kJ_per_mol": 473, "log10_of_the_prefactor_per_s": 20.9}, "log10_of_the_share_of_10_Pa_of_this_reactant_that_this_step_alone_would_split_at_equilibrium": -13.9}}}], "these_channels_together": {"conditions": "10 Pa of the vapour in 100 Pa of N2. In ωB97M-V at 300 °C the fastest is Ru(C6H6)(tmm) → Ru(tmm) + C6H6, which has only a ceiling. It's for single molecules, with no oligomer counted.", "fastest_of_them_at_300_°C": "the same in every method", "log10_of_the_ceiling_on_the_forward_rate_per_s": {"100 °C": {"ωB97M-V": -20.0, "PBE0-D3(BJ)": -20.7, "r²SCAN-D4": -22.6, "ωB97M(2)": -28.7, "CCSD(T)": -25.4}, "200 °C": {"ωB97M-V": -11.8, "PBE0-D3(BJ)": -12.4, "r²SCAN-D4": -13.9, "ωB97M(2)": -18.7, "CCSD(T)": -16.1}, "300 °C": {"ωB97M-V": -6.5, "PBE0-D3(BJ)": -7.0, "r²SCAN-D4": -8.2, "ωB97M(2)": -12.2, "CCSD(T)": -10.0}, "400 °C": {"ωB97M-V": -2.8, "PBE0-D3(BJ)": -3.2, "r²SCAN-D4": -4.2, "ωB97M(2)": -7.6, "CCSD(T)": -5.8}}, "spread_across_methods_in_powers_of_ten": {"100 °C": 8.7, "200 °C": 6.9, "300 °C": 5.7, "400 °C": 4.8}, "°C_at_which_the_ceiling_on_the_forward_rate_reaches_0.01_per_s": {"ωB97M-V": 425, "PBE0-D3(BJ)": 440, "r²SCAN-D4": 475, "ωB97M(2)": 585, "CCSD(T)": 525}, "°C_at_which_Ru(C6H6)(tmm) → Ru(tmm) + C6H6_alone_would_split_1%_of_10_Pa_of_its_reactant_at_equilibrium": {"ωB97M-V": 575, "PBE0-D3(BJ)": 595, "r²SCAN-D4": 635, "ωB97M(2)": 770, "CCSD(T)": 695}}, "species": [{"species": "Ru(C6H6)(tmm)", "spin_in_ωB97M-V": "singlet", "spins_relaxed_in_DFT": ["singlet"], "in_PBE0-D3(BJ)": {"ligands": [{"ligand": "tmm", "count": 1, "distances_Å": {"Ru–C": [2.029, 2.174, 2.174, 2.175]}, "summed_bond_order": 2.17, "intrinsic_charge_e": -0.47}, {"ligand": "C6H6", "count": 1, "distances_Å": {"Ru–C": [2.187, 2.187, 2.187, 2.221, 2.222, 2.222]}, "summed_bond_order": 1.92, "intrinsic_charge_e": -0.17}], "centre's_charge_e": {"intrinsic": 0.64, "Bader": 0.66}, "dipole_moment_D": 2.1, "highest_filled_level_eV": -5.8, "orbital_gap_eV": 5.52, "zero_point_energy_kJ_per_mol": 500.6, "entropy_at_298_K_J_per_mol_K": 390, "atoms_Å": "Ru 0.000 0.000 0.000; C -0.531 -1.702 -1.245; H -0.705 -1.459 -2.287; H -1.247 -2.381 -0.795; C 0.809 -1.700 -0.756; C 1.624 -0.657 -1.288; H 1.506 -0.387 -2.331; H 2.613 -0.507 -0.873; C 0.915 -1.859 0.658; H 0.236 -2.542 1.156; H 1.887 -1.741 1.123; C -1.623 0.657 1.367; H -2.323 0.038 1.909; C -1.905 1.072 0.047; H -2.829 0.761 -0.421; C -0.990 1.868 -0.681; H -1.211 2.168 -1.695; C 0.260 2.169 -0.100; H 1.002 2.700 -0.681; C 0.570 1.767 1.221; H 1.535 1.991 1.650; C -0.362 0.974 1.925; H -0.099 0.585 2.900"}}, {"species": "Ru(tmm)", "spin_in_ωB97M-V": "singlet", "spins_relaxed_in_DFT": ["singlet", "triplet"], "in_PBE0-D3(BJ)": {"ligands": [{"ligand": "tmm", "count": 1, "distances_Å": {"Ru–C": [1.952, 2.072, 2.072, 2.072]}, "summed_bond_order": 2.92, "intrinsic_charge_e": -0.32}], "centre's_charge_e": {"intrinsic": 0.33, "Bader": 0.4}, "atoms_Å": "Ru 0.000 0.000 0.000; C 1.459 1.300 -0.689; H 2.360 1.371 -0.086; H 1.107 2.250 -1.081; C 1.260 0.112 -1.487; C 1.585 -1.095 -0.763; H 2.490 -1.108 -0.161; H 1.333 -2.051 -1.213; C -0.062 0.061 -2.070; H -0.467 0.967 -2.510; H -0.371 -0.855 -2.566"}}, {"species": "C6H6", "spin_in_ωB97M-V": "singlet", "in_PBE0-D3(BJ)": {"bond_lengths_Å": {"C–H": [1.08], "C–C": [1.39]}, "atoms_Å": "C 0.000 0.000 0.000; H -0.097 1.039 -0.291; C 0.476 -0.326 1.262; H 0.750 0.459 1.957; C 0.600 -1.657 1.634; H 0.972 -1.911 2.620; C 0.249 -2.661 0.744; H 0.346 -3.701 1.035; C -0.227 -2.336 -0.518; H -0.501 -3.120 -1.212; C -0.351 -1.005 -0.890; H -0.722 -0.750 -1.875"}}, {"species": "Ru(C6H6)", "spin_in_ωB97M-V": "triplet", "spins_relaxed_in_DFT": ["singlet", "triplet", "quintet"], "other_low_spins'_electronic_energies_over_it_kJ_per_mol": {"broken-symmetry singlet": {"ωB97M-V": 30.3, "PBE0-D3(BJ)": 34.0, "r²SCAN-D4": 33.0, "ωB97M(2)": 29.0}}, "in_PBE0-D3(BJ)": {"ligands": [{"ligand": "C6H6", "count": 1, "distances_Å": {"Ru–C": [2.221, 2.222, 2.222, 2.222, 2.222, 2.222]}, "summed_bond_order": 2.16, "intrinsic_charge_e": -0.4}], "centre's_charge_e": {"intrinsic": 0.4, "Bader": 0.35}, "atoms_Å": "Ru 0.000 0.000 0.000; C -0.874 -0.270 -2.024; H -1.855 0.000 -2.394; C -0.659 -1.549 -1.450; H -1.476 -2.256 -1.383; C 0.626 -1.902 -0.964; H 0.790 -2.877 -0.526; C 1.697 -0.975 -1.052; H 2.677 -1.243 -0.681; C 1.482 0.304 -1.627; H 2.299 1.012 -1.694; C 0.197 0.657 -2.113; H 0.033 1.633 -2.551"}}, {"species": "tmm", "spin_in_ωB97M-V": "triplet", "in_PBE0-D3(BJ)": {"bond_lengths_Å": {"C–H": [1.08], "C–C": [1.41]}, "atoms_Å": "C 0.000 0.000 0.000; H -0.085 -0.081 1.075; H 0.227 0.970 -0.422; C -0.180 -1.124 -0.826; C -0.065 -0.997 -2.222; H -0.200 -1.851 -2.871; H 0.161 -0.042 -2.676; C -0.475 -2.375 -0.256; H -0.617 -3.250 -0.876; H -0.568 -2.490 0.816"}}], "relaxed_again_in_plane_waves": {"method": "From the same search, relaxed in rev-vdW-DF2 with the spin held, and with vibrations by finite differences. Its entropy is harmonic, at 1 bar, with softer modes raised to 50 cm⁻¹.", "species": [{"species": "Ru(C6H6)(tmm)", "in_rev-vdW-DF2": {"spin": "singlet", "entropy_at_298_K_J_per_mol_K": 401, "wavenumbers_cm⁻¹_(imaginary_as_negative)": "36 140 140 301 333 333 369 370 394 404 405 434 434 602 602 613 726 752 760 764 764 813 813 861 861 887 908 908 920 936 966 968 992 992 995 1013 1013 1124 1124 1128 1311 1335 1335 1379 1420 1420 1449 1449 1456 1481 1481 3030 3031 3035 3090 3093 3094 3115 3115 3115 3117 3117 3120"}}]}, "notes_on_the_results": {"doubts": ["ωB97M-V's energy of Ru(C6H6)(tmm) → Ru(tmm) + C6H6 is 39 kJ/mol below CCSD(T)'s 324 (both electronic), so the main value is unsure.", "The energy of Ru(C6H6)(tmm) → Ru(tmm) + C6H6 by ωB97M(2) lies 44 kJ/mol outside the other functionals' 285 to 304 (all electronic). Either side may be wrong.", "ωB97M-V's energy of Ru(C6H6)(tmm) → Ru(C6H6) + tmm is 52 kJ/mol below CCSD(T)'s 542 (both electronic), so the main value is unsure.", "The energy of Ru(C6H6)(tmm) → Ru(C6H6) + tmm by ωB97M(2) lies 76 kJ/mol outside the other functionals' 480 to 490 (all electronic). Either side may be wrong.", "In PBE0-D3(BJ), tmm has a rearranged form, with 1 C–C bond formed, that is about 99 kJ/mol lower. The values are for the intact form."]}, "run_times": ["search over shapes, conformers and spins, with the learned potential OrbMol-v2, 5 runs (10 to 23 atoms): 26 to 206 s each on 4 vCPUs (AMD EPYC).", "rev-vdW-DF2 relaxations and vibrations in plane waves, in the DFT code (23 atoms): 1,786 s on 8 vCPUs (AMD EPYC).", "single points in four functionals in plane waves, in the DFT code, 6 runs (10 to 23 atoms): 73 to 221 s each on 8 vCPUs (AMD EPYC).", "PBE0-D3(BJ) relaxations and vibrations, in the DFT code, 2 runs (13 to 23 atoms): 312 to 652 s each on 8 vCPUs (AMD EPYC).", "single points in four functionals, with PBE0's charges and bond orders, in the DFT code, 3 runs (13 to 23 atoms): 208 to 523 s each on 8 vCPUs (AMD EPYC).", "survey of the ways to fall apart, with the learned potential OrbMol-v2 (23 atoms): 39 s on 4 vCPUs (AMD EPYC).", "PBE0 single points without and with spin–orbit coupling, in the DFT code (23 atoms): 21 s on 8 vCPUs (AMD EPYC).", "CCSD(T) in a triple-zeta basis, and MP2 in a quadruple-zeta one, in the DFT code (23 atoms): 32 s on one H200.", "PBE0-D3(BJ) relaxations and vibrations, in the DFT code, 3 runs (10 to 12 atoms): 21 to 266 s each on 4 vCPUs (AMD EPYC).", "single points in four functionals, with PBE0's charges and bond orders, in the DFT code, 3 runs (10 to 12 atoms): 19 to 514 s each on 4 vCPUs (AMD EPYC).", "PBE0 single points without and with spin–orbit coupling, in the DFT code, 4 runs (10 to 13 atoms): 6 to 196 s each on 4 vCPUs (AMD EPYC).", "CCSD(T) in a triple-zeta basis, and MP2 in a quadruple-zeta one, in the DFT code, 3 runs (11 to 13 atoms): 22 to 1,129 s each on 16 vCPUs (AMD EPYC).", "CCSD(T) in a triple-zeta basis, and MP2 in a quadruple-zeta one, in the DFT code (10 atoms): 41 s on 8 vCPUs (AMD EPYC)."]}